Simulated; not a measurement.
{"formula": "Zr2Co3Al", "space_group": "P6_3/mmc", "property": "magnetic moments under pressure", "method": {"name": "r²SCAN, from cells of slightly less and more volume with the shape and atoms relaxed, at 0 K", "program": "dft", "known_error": "In our tests of r²SCAN on three strongly magnetic metals, the net moment's fall with pressure was within 12% of the measured one in two of them, but three times too small in YFe₂, and in 29 crystals whose d ln m/d ln V was 1 or more, another meta-GGA found no magnetic order in half, and typically differed by a factor of two in the rest."}, "notes": ["The remaining notes are on the crystal's structure and ground state.", "r²SCAN puts the magnetic metals Cr, Fe and Co too low in energy beside many of their compounds, so one that has been made can seem unstable, most of all where that element is among its competing phases.", "r²SCAN can give a metal moments that are too large, or that the real one lacks, and can choose the wrong order."], "caution": "Some of these results are doubtful; see the notes after them.", "structure": {"cell": {"a": 5.085, "c": 7.776}, "sites": [["Zr", "4f", "1/3", "2/3", 0.0605], ["Co", "6h", 0.8293, 0.6586, 0.25], ["Al", "2a", 0, 0, 0]], "relaxed_in": "r²SCAN", "starting_structure": "a calculated one from the Open Quantum Materials Database"}, "values": {"log_moment_slope_with_log_volume": 5.46, "hydrostatic_bulk_modulus_GPa": 124}, "ground_state": {"method": "r²SCAN", "program": "dft", "energy_above_hull_meV_per_atom": 117, "magnetic_order": "ferrimagnetic"}, "notes_on_the_results": {"notes": ["With 2% less and more volume (steps of 0.02 in ln V), and the shape and atoms relaxed, in the same magnetic order, the pressure changes by +2.51 and −2.47 GPa, which is a bulk modulus of 124 GPa. Each 1% of volume changes a by 0.29% and c by 0.42%.", "The integral of the spin density's size, which is 0.67 μB per atom, changes by −12.03% when squeezed and by +9.82% when stretched, so d ln m/d ln V is 5.46. The net moment changes by −0.126 and +0.093 μB per formula unit.", "Its elastic constants give a hydrostatic bulk modulus of 134 GPa instead, so the modulus and any slopes are rough.", "The remaining notes are on the crystal's structure and ground state.", "In its magnetic order, a distortion strains the crystal by up to 2.1% and shifts atoms by up to 0.01 Å, which is averaged out in the structure that is given."]}, "run_times": {"this_property": ["r²SCAN relaxation in a fixed cell, 8 runs (12 atoms, 480 k-points, spin-polarised): from 33 s (3 steps) to 54 s (4 steps) on 16 vCPUs (AMD EPYC), summing to 5.6 min."]}}